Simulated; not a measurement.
{"formula": "MgAl2TeSe3", "space_group": "P1", "property": "surface energy and band edges", "of": {"face": "(1 -1 0)", "terminations": ["MgAlSe2, with Te at 2.00 Å beneath it as cut", "Se, with Al at 0.09 Å beneath it as cut"]}, "method": {"name": "r²SCAN+rVV10 on a slab", "program": "dft"}, "notes": ["The cut breaks 4.4 Al–Se (2.40 Å) and 2.2 Mg–Te (2.78 Å) bonds per nm², for the two new faces together.", "The slab's two sides differ, so its energy and stress are their means, and any pair of numbers is in the order of the terminations.", "The slab is bare and stoichiometric. A learned potential (PET-OMat) chose its cut.", "The values leave out spin–orbit coupling.", "The remaining notes are on the crystal's structure and ground state.", "The gap in r²SCAN+rVV10 is typically 20 to 30% too narrow, by our tests."], "caution": "Some of these results are doubtful; see the notes after them.", "values": {"mean_surface_energy_J_per_m2": null, "ionisation_energy_eV": null, "electron_affinity_eV": null}, "structure": {"cell": {"a": 5.813, "b": 5.918, "c": 6.777, "alpha": 114.17, "beta": 114.57, "gamma": 91.13}, "sites": [["Mg", "1a", 0, 0, 0], ["Al", "1a", 0.2155, 0.739, 0.4786], ["Al", "1a", 0.4734, 0.5148, 0.9916], ["Te", "1a", 0.5923, 0.1392, 0.7078], ["Se", "1a", 0.1052, 0.6082, 0.7261], ["Se", "1a", 0.372, 0.4054, 0.2553], ["Se", "1a", 0.8476, 0.8663, 0.2523]], "relaxed_in": "r²SCAN+rVV10", "starting_structure": "a calculated one from the Open Quantum Materials Database", "slab": {"atoms": 42, "thickness_A": 25.1, "surface_cell": {"a": 6.78, "b": 6.91, "gamma": 106.3}}}, "ground_state": {"method": "r²SCAN+rVV10", "program": "dft", "energy_above_hull_meV_per_atom": 11, "magnetic_order": "none"}, "notes_on_the_results": {"notes": ["As cut, the slab has an electric field inside, from a polar cut or from charge that passes between its sides, and it wasn't relaxed. Another termination of this face needn't have one. Such a field tilts a slab's levels, and makes its energy depend on its thickness. So its figures are unreliable, and none is given as a value."], "on_the_method": {"known_error": "None applies, since it gives no value."}}, "run_times": {"this_property": ["The learned potential PET-OMat, first guess at the structure, which DFT may not use (7 atoms): 10 s on 4 vCPUs (AMD EPYC).", "The learned potential PET-OMat, screening and relaxations of candidate slabs, 6 runs (at most 128 atoms): from 37 s (1 face) to 3.0 min (12 faces) on 16 vCPUs, summing to 8.4 min.", "r²SCAN+rVV10 single point, 28 runs: from 8 s (14 atoms, 40 k-points) to 3.8 min (56 atoms, 50 k-points, cell with vacuum) on 16 vCPUs (AMD EPYC), summing to 26 min.", "r²SCAN+rVV10 single point, 5 runs (7 atoms): from 8 s (54 k-points) to 14 s (60 k-points) on 4 vCPUs (AMD EPYC), summing to 52 s.", "r²SCAN+rVV10 relaxation in a fixed cell, 2 runs (6 k-points, cell with vacuum): 46 s (42 atoms, 7 steps) and 2.3 min (56 atoms, 11 steps) on 16 vCPUs (AMD EPYC).", "r²SCAN+rVV10 single point with band energies (56 atoms, 8 k-points, bands at 22 k-points, cell with vacuum): 1.9 min on 16 vCPUs (AMD EPYC).", "r²SCAN+rVV10 single point with band energies, 2 runs (7 atoms, bands at 1 k-point): 12 s (45 k-points) and 15 s (4×4×4 k-mesh) on 4 vCPUs (AMD EPYC).", "HSE06 single point with band energies (7 atoms, 4×4×4 k-mesh, bands at 1 k-point): 26 s on 16 vCPUs (AMD EPYC).", "HSE06 single point (42 atoms, 6 k-points, cell with vacuum): 2.5 min on 16 vCPUs (AMD EPYC).", "Together these used 11 vCPU-hours.", "These runs were for 9 cuts of its faces together."]}}